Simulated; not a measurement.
{"formula": "Sc2CuAgSn2", "space_group": "P3m1", "property": "electric field gradients and quadrupole couplings", "method": {"name": "r²SCAN", "program": "dft", "known_error": "In our tests on 74 crystals, 83 quadrupole couplings of various elements lay typically 10% from the measured ones, and within 25% four times in five, though small ones can be far off."}, "notes": ["The gradients are for atoms at rest. Vzz is the tensor's principal value of largest size. A coupling is the size of eQVzz/h, for the isotope's tabulated quadrupole moment Q (Stone, IAEA, INDC(NDS)-0833, 2021). A site's number counts its element's sites in the structure's order.", "Spin–orbit coupling is left out, which can move the gradients at and beside Sn. In our tests it moved some heavy elements' by next to nothing, and Bi's in Bi₂Se₃ by over half."], "values": {"sites": {"Sc1": {"Vzz_1e21_V_per_m2": -0.91, "asymmetry": 0.0, "isotope": "45Sc", "quadrupole_coupling_size_MHz": 4.86, "highest_NQR_line_MHz": 1.04}, "Sc2": {"Vzz_1e21_V_per_m2": -0.82, "asymmetry": 0.0, "isotope": "45Sc", "quadrupole_coupling_size_MHz": 4.38, "highest_NQR_line_MHz": 0.938}, "Cu": {"Vzz_1e21_V_per_m2": -0.98, "asymmetry": 0.0, "Vzz_axis": "along c (towards a neighbouring Sn)", "isotope": "63Cu", "quadrupole_coupling_size_MHz": 5.23, "highest_NQR_line_MHz": 2.61}, "Ag": {"Vzz_1e21_V_per_m2": 1.43, "asymmetry": 0.0}, "Sn1": {"Vzz_1e21_V_per_m2": 5.73, "asymmetry": 0.0}, "Sn2": {"Vzz_1e21_V_per_m2": 6.92, "asymmetry": 0.0}}}, "structure": {"cell": {"a": 4.484, "c": 7.001}, "sites": [["Sc", "1a", 0, 0, 0], ["Sc", "1a", 0, 0, 0.4909], ["Cu", "1b", "1/3", "2/3", 0.1656], ["Ag", "1c", "2/3", "1/3", 0.666], ["Sn", "1b", "1/3", "2/3", 0.7808], ["Sn", "1c", "2/3", "1/3", 0.2597]], "relaxed_in": "r²SCAN", "starting_structure": "a calculated one from the Open Quantum Materials Database"}, "ground_state": {"method": "r²SCAN", "program": "dft", "energy_above_hull_meV_per_atom": 23, "magnetic_order": "none"}, "notes_on_the_results": {"notes": ["By Löwdin's projections, Cu's d orbitals hold 9.73 electrons, and dxy + dx²−y² − (dxz + dyz)/2 − dz² is −0.04, with z along the axis of Vzz. These counts move charge from anions to cations, so they compare only between sites with like neighbours, and to about 0.03 electron. A positive imbalance makes Vzz more positive, but uneven p orbitals, which aren't counted, often outweigh it.", "At Sc1, Sc2, Ag, Sn1 and Sn2, a coarser mesh of k-points may change the gradient by up to a quarter, or by 0.04 × 10²¹ V/m² where it is small."]}, "run_times": {"this_property": ["r²SCAN single point with electric field gradients (6 atoms, 3,600 k-points): 22 s on 16 vCPUs (AMD EPYC).", "r²SCAN single point with electric field gradients (6 atoms, 1,728 k-points): 43 s on 4 vCPUs (AMD EPYC).", "r²SCAN single point (6 atoms, 847 k-points): 31 s on 4 vCPUs (AMD EPYC).", "Together these used 11 vCPU-minutes."]}}